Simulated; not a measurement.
{"formula": "Ag5Te2Se2", "space_group": "C2/m", "property": "orbital make-up of the electronic states", "method": {"name": "r²SCAN+rVV10, with Löwdin's projections of the states", "program": "our DFT code", "known_error": "In our tests on 61 crystals, our DFT code and VASP agreed within 0.05 eV on a centre and 1 point on a share nine times in ten, but another choice of orbitals often changes a share by 10 to 60% of itself, and typically moves a centre by 0.1 eV, or by 0.3 for an early metal's d and 0.7 for a metal's p."}, "notes": ["Our DFT code projects the states on free atoms' orbitals, made orthogonal by Löwdin's method, and our own script averages over energy, so counts and shares are approximate.", "A shell's centre is the mean energy of the middle 80% of its filled states, over all its element's atoms, and its marks are the means around their 10% and 90% points. Its count includes its share of the bonds, so a formally empty shell has one too.", "Energies are from the Fermi level, and states are counted down to −12 eV, or −17 for Te 5s, Te 5p and Se 4p. A shell may have gaps between its marks, so its centre is a mean and needn't be a level. Weight in a distant band can pull a mark far out, and the centre too.", "Densities of states are of both spins, and are converged to about 5%, except beside narrow peaks and in dips. Those at the Fermi level are averaged over about 0.1 eV, so beside a steep edge they take in its tail.", "The rest of the states lies in shells that aren't named, such as most elements' outer s, or in no orbital, as between the atoms. Most metals' empty p shells aren't projected on, so their neighbours' counts and shares take in part of that weight.", "These states are calculated without spin–orbit coupling, which would split Se 4p and Te 5p."], "values": {"filled_shells": {"Ag 4d": {"electrons_per_atom": 9.8, "centre_eV": -4.3, "lower_mark_eV": -5.4, "upper_mark_eV": -2.9}, "Te 5s": {"electrons_per_atom": 1.9, "centre_eV": -11.72, "lower_mark_eV": -12.9, "upper_mark_eV": -6.6}, "Te 5p": {"electrons_per_atom": 4.3, "centre_eV": -3.35, "lower_mark_eV": -5.9, "upper_mark_eV": -0.7}, "Se 4p": {"electrons_per_atom": 4.8, "centre_eV": -2.85, "lower_mark_eV": -5.7, "upper_mark_eV": -0.6}}, "states_at_the_fermi_level_per_eV_per_atom": 0.32, "mean_states_per_eV_per_atom_in_ranges_from_the_fermi_level": {"−1.5 to 0 eV": 0.53, "−0.3 to 0 eV": 0.38, "0 to 0.3 eV": 0.29, "0 to 1.5 eV": 0.23}, "shares_at_the_fermi_level_percent": {"Te 5p": 43, "Se 4p": 31, "Ag 4d": 19, "Te 5s": 1, "the rest": 6}, "states_at_the_fermi_level_per_eV_per_atom_of_its_element": {"Ag 4d": 0.11, "Te 5s": 0.013, "Te 5p": 0.62, "Se 4p": 0.45}}, "structure": {"cell": {"a": 17.057, "b": 4.545, "c": 5.579, "beta": 94.9}, "sites": [["Ag", "2a", 0, 0, 0], ["Ag", "4i", 0.1526, 0, 0.6819], ["Ag", "4i", 0.2995, 0, 0.9774], ["Te", "4i", 0.4535, 0, 0.286], ["Se", "4i", 0.1589, 0, 0.2159]], "relaxed_in": "r²SCAN+rVV10", "starting_structure": "a calculated one from the Alexandria database"}, "ground_state": {"method": "r²SCAN+rVV10", "program": "our DFT code", "energy_above_hull_meV_per_atom": 93, "magnetic_order": "none"}, "notes_on_the_results": {"notes": ["Within 1.5 eV of the Fermi level the density of states, per eV and atom and averaged over about 0.1 eV, is highest (0.66) at the lower end of that range. Within 1.5 eV of the Fermi level it is lowest (0.066) at +0.55 eV."]}, "run_times": {"this_property": ["Our DFT code, r²SCAN+rVV10 single point with density of states (9 atoms, 448 k-points, 2,700-point k-mesh for the density of states): 67 s on 16 vCPUs (AMD EPYC)."]}}